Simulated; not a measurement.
{"formula": "BaRuZn2Ge", "space_group": "P4/mmm", "property": "orbital make-up of the electronic states", "method": {"name": "r²SCAN, with Löwdin's projections of the states", "program": "our DFT code", "known_error": "In our tests on 61 crystals, our DFT code and VASP agreed within 0.05 eV on a centre and 1 point on a share nine times in ten, but another choice of orbitals often changes a share by 10 to 60% of itself, and typically moves a centre by 0.1 eV, or by 0.3 for an early metal's d and 0.7 for a metal's p."}, "notes": ["Our DFT code projects the states on free atoms' orbitals, made orthogonal by Löwdin's method, and our own script averages over energy, so counts and shares are approximate.", "A shell's centre is the mean energy of the middle 80% of its filled states, over all its element's atoms, and its marks are the means around their 10% and 90% points. Its count includes its share of the bonds, so a formally empty shell has one too.", "In our tests against measurement (in arXiv:1505.05245 and arXiv:2007.11150), r²SCAN put the d states of Zn and Cd 1.6 to 3.2 eV too high.", "Energies are from the Fermi level, and states are counted down to −12 eV, or −17 for Ba 5p, Zn 3d, Ge 4s and Ge 4p. A shell may have gaps between its marks, so its centre is a mean and needn't be a level. Weight in a distant band can pull a mark far out, and the centre too.", "Densities of states are of both spins, and are converged to about 5%, except beside narrow peaks and in dips. Those at the Fermi level are averaged over about 0.1 eV, so beside a steep edge they take in its tail.", "The rest of the states lies in shells that aren't named, such as most elements' outer s, or in no orbital, as between the atoms. Most metals' empty p shells aren't projected on, so their neighbours' counts and shares take in part of that weight.", "The empty d shell of Ba is projected on for the shares, and not for the counts.", "The d shell of Ba is wide enough to take in part of the neighbours' states, so its weight at the Fermi level can be too high.", "These states are calculated without spin–orbit coupling, which would split Ba 5p."], "values": {"filled_shells": {"Ba 5p": {"electrons_per_atom": 6.0, "centre_eV": -14.15, "lower_mark_eV": -14.3, "upper_mark_eV": -13.8}, "Ru 4d": {"electrons_per_atom": 7.9, "centre_eV": -2.57, "lower_mark_eV": -4.8, "upper_mark_eV": -1.4}, "Zn 3d": {"electrons_per_atom": 10.0, "centre_eV": -7.25, "lower_mark_eV": -7.4, "upper_mark_eV": -7.1}, "Ge 4s": {"electrons_per_atom": 1.6, "centre_eV": -8.77, "lower_mark_eV": -9.5, "upper_mark_eV": -5.6}, "Ge 4p": {"electrons_per_atom": 3.3, "centre_eV": -2.84, "lower_mark_eV": -5.2, "upper_mark_eV": -0.9}}, "states_at_the_fermi_level_per_eV_per_atom": 0.28, "mean_states_per_eV_per_atom_in_ranges_from_the_fermi_level": {"−1.5 to 0 eV": 0.34, "−0.3 to 0 eV": 0.24, "0 to 0.3 eV": 0.36, "0 to 1.5 eV": 0.46}, "shares_at_the_fermi_level_percent": {"Ba 5d": 46, "Ru 4d": 21, "Ge 4p": 14, "Zn 3d": 1, "the rest": 18}, "states_at_the_fermi_level_per_eV_per_atom_of_its_element": {"Ba 5d": 0.64, "Ru 4d": 0.29, "Zn 3d": 0.007, "Ge 4s": 0.003, "Ge 4p": 0.19}}, "structure": {"cell": {"a": 4.918, "c": 4.698}, "sites": [["Ba", "1a", 0, 0, 0], ["Ru", "1d", 0.5, 0.5, 0.5], ["Zn", "2e", 0, 0.5, 0.5], ["Ge", "1c", 0.5, 0.5, 0]], "relaxed_in": "r²SCAN", "starting_structure": "a calculated one from the Alexandria database"}, "ground_state": {"method": "r²SCAN", "program": "our DFT code", "energy_above_hull_meV_per_atom": 35, "magnetic_order": "none"}, "notes_on_the_results": {"notes": ["Within 1.5 eV of the Fermi level the density of states, per eV and atom and averaged over about 0.1 eV, is highest (0.76) at +1.25 eV. Within 1.5 eV of the Fermi level it is lowest (0.22) at −0.55 eV."]}, "run_times": {"this_property": ["Our DFT code, r²SCAN single point with density of states, 2 runs (5 atoms, 392 k-points, 14×14×14 k-mesh for the density of states): 30 to 36 s each on 4 vCPUs (AMD EPYC).", "Of these, the runs added for the analysis of the shells (methods run: r²SCAN) used 2.0 vCPU-minutes.", "Of these, the runs added for the analysis of the Fermi level (methods run: r²SCAN) used 2.4 vCPU-minutes.", "A calculation may also rest on runs that weren't added for it."]}}